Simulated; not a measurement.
{"formula": "Sr2Pt4ZnSb3", "space_group": "P-4m2", "property": "plasma frequency and Fermi velocity", "method": {"name": "r²SCAN", "program": "The DFT code and BoltzTraP2 26.3.1", "known_error": "In our tests on 28 metals, its plasma frequencies missed the measured ones by 13% in the median and were mostly too high, most of all in the magnets Fe and FeSn, at 1.7 and 2.6 times the measured."}, "notes": ["BoltzTraP2 interpolated the bands from 228 irreducible k-points. The sums over the Fermi surface are at 300 K, without spin–orbit coupling. The plasma frequency is Drude's, unscreened. All electrons are taken to have one mean free path λ, which isn't calculated. Correlations that make electrons heavier are left out."], "structure": {"cell": {"a": 4.625, "c": 10.45}, "sites": [["Sr", "2g", 0, 0.5, 0.2496], ["Pt", "1a", 0, 0, 0], ["Pt", "1b", 0.5, 0.5, 0], ["Pt", "2g", 0, 0.5, 0.6184], ["Zn", "1c", 0.5, 0.5, 0.5], ["Sb", "1d", 0, 0, 0.5], ["Sb", "2g", 0, 0.5, 0.8701]], "relaxed_in": "r²SCAN", "starting_structure": "a calculated one from the Alexandria database"}, "values": {"plasma_frequency_eV": 4.21, "rms_fermi_velocity_1e5_m_per_s": 6.19, "resistivity_times_mean_free_path_1e-16_ohm_m2": 18.1, "lowest_plasma_frequency_eV": 3.31, "highest_plasma_frequency_eV": 4.59, "resistivity_times_mean_free_path_along_best_axis_1e-16_ohm_m2": 14.9, "resistivity_times_mean_free_path_along_worst_axis_1e-16_ohm_m2": 32.3}, "ground_state": {"method": "r²SCAN", "program": "dft", "energy_above_hull_meV_per_atom": 15, "magnetic_order": "none"}, "notes_on_the_results": {"notes": ["The plasma frequency is 4.59 eV in the ab plane and 3.31 along c, with a root mean square of 4.21. On their own k-mesh, these sums have 0.40 states per eV and atom at the Fermi level.", "The resistivity times λ is 14.9 × 10⁻¹⁶ Ω m² in the ab plane and 32.3 along c, with a harmonic mean of 18.1."]}, "run_times": {"this_property": ["r²SCAN single point with band energies (10 atoms, 196 k-points, bands at 40 k-points): 30 s on 4 vCPUs (AMD EPYC).", "r²SCAN single point with band energies, 4 runs (10 atoms, 196 k-points): from 16 s (bands at 105 k-points) to 36 s (bands at 320 k-points) on 16 vCPUs (AMD EPYC), summing to 1.7 min.", "BoltzTraP2, band interpolation and Boltzmann transport, 3 runs (10 atoms): from 4 s (6 bands, 40 irreducible k-points) to 5 s (7 bands, 228 irreducible k-points) on 4 vCPUs (AMD EPYC), summing to 14 s.", "Together these used 30 vCPU-minutes."]}}